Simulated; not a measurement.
{"formula": "Ta2Co3Ir3", "space_group": "Pmmm", "property": "relaxed structure and formation energy", "method": {"name": "r²SCAN", "program": "dft", "known_error": "On magnetic metals in our tests, it missed measured formation enthalpies by 0.08 eV per atom and volumes by 2% on average. Its competing phases and elements may have used any of our builds. Put on one zero, their energies agreed within 0.13 meV per atom in nine of ten, but about one magnetic run in fifty ended in another state."}, "notes": ["A learned potential took the relaxation's first steps, and DFT finished it. No distortion of lower symmetry was looked for, except any that an order of spins or orbitals brings, so the crystal may be unstable against one.", "The values with spin–orbit coupling rest on a further run, with no atom moved and the spins started along c. All the others leave it out.", "The hull is built from a list of measured and predicted phases of these elements, in the same method. Most of those were relaxed by a learned potential and then loosely by DFT, which in a few left the potential's cell as it was.", "In our tests the cohesive energies of 22 transition metals missed by 0.4 eV per atom on average, and a compound carries its elements' errors in proportion.", "The states at the Fermi level are averaged over about 0.1 eV.", "A label such as Co1 counts that element's sites, in the structure's order.", "The formation energy is relative to bcc Ta, ferromagnetic fcc Co (lower in r²SCAN than its usual form) and fcc Ir.", "Our list of phases has no other structure of this formula, so none was compared.", "r²SCAN puts the magnetic metals Cr, Fe and Co too low in energy beside many of their compounds, so one that has been made can seem unstable, most of all where that element is among its competing phases. In our tests, the formation energies of CoSb, Co₂P, Zr₂Co, HfCo₂, FeGe, FeSi and Cr₃Si lay about 0.1 to 0.2 eV per atom above measured ones, but those of Pt's alloys with Cr or Fe (CrPt₃, FePt, FePt₃ and Fe₃Pt) lay about as far below.", "r²SCAN can give a metal moments that are too large, or that the real one lacks, and can choose the wrong order."], "structure": {"cell": {"a": 3.807, "b": 3.829, "c": 7.468}, "sites": [["Ta", "2q", 0, 0, 0.244], ["Co", "1b", 0.5, 0, 0], ["Co", "2t", 0.5, 0.5, 0.2467], ["Ir", "1d", 0.5, 0, 0.5], ["Ir", "1e", 0, 0.5, 0], ["Ir", "1g", 0, 0.5, 0.5]], "relaxed_in": "r²SCAN", "before_relaxation": {"source": "a calculated one from the Alexandria database", "space_group": "Pmmm", "cell": {"a": 3.793, "b": 3.825, "c": 7.562}, "sites": [["Ta", "2q", 0, 0, 0.2431], ["Co", "1b", 0.5, 0, 0], ["Co", "2t", 0.5, 0.5, 0.247], ["Ir", "1d", 0.5, 0, 0.5], ["Ir", "1e", 0, 0.5, 0], ["Ir", "1g", 0, 0.5, 0.5]]}}, "values": {"formation_energy_eV_per_atom": -0.414, "energy_above_hull_meV_per_atom": 20, "cohesive_energy_eV_per_atom": 6.85, "band_gap_eV": 0.0, "states_at_fermi_level_per_eV_per_atom": 0.57, "unenhanced_sommerfeld_coefficient_mJ_per_K2_per_mol_of_atoms": 1.35, "density_g_per_cm3": 17.01, "volume_Å3_per_atom": 13.61, "magnetic_order": "antiferromagnetic", "kind_of_order_is_decided_in_this_method": true, "net_moment_μB_per_formula_unit": 0.0, "formation_energy_with_spin_orbit_eV_per_atom": -0.419, "band_gap_with_spin_orbit_eV": 0.0, "states_at_fermi_level_with_spin_orbit_per_eV_per_atom": 0.58, "dimensions_of_bonding": 3, "is_polar": false, "nearest_neighbours_Å": {"Ta–Co": 2.64, "Ta–Ir": 2.64, "Co–Ir": 2.65}, "neighbours": {"Ta": "6 Co (2 at 2.64 and 4 at 2.70 Å) and 6 Ir (2 at 2.64, 2 at 2.70 and 2 at 2.71 Å) [cuboctahedron]", "Co1": "4 Ta at 2.64 Å, 4 Co at 2.66 Å and 4 Ir at 2.70 Å [cuboctahedron]", "Co2": "6 Ir (2 at 2.65, 2 at 2.68 and 2 at 2.69 Å), 2 Co at 2.66 Å and 4 Ta at 2.70 Å [cuboctahedron]", "Ir1": "4 Co at 2.69 Å, 4 Ta at 2.70 Å and 4 Ir at 2.70 Å [cuboctahedron]", "Ir2": "4 Ta at 2.64 Å and 8 Co (4 at 2.65 and 4 at 2.70 Å) [cuboctahedron]", "Ir3": "4 Co at 2.68 Å, 4 Ir at 2.70 Å and 4 Ta at 2.71 Å [cuboctahedron]"}, "shortest_distances_of_other_pairs_Å": {"Ta–Ta": 3.64}, "lowest_mixture_of_other_formulas": [{"formula": "TaIr2", "space_group": "I4_1/amd", "share_of_atoms": 0.375, "formation_energy_eV_per_atom": -0.723, "structure_is_from": "our own calculations"}, {"formula": "Co", "share_of_atoms": 0.375}, {"formula": "TaIr", "space_group": "Cmcm", "share_of_atoms": 0.25, "formation_energy_eV_per_atom": -0.652, "structure_is_by_analogy": true}], "energy_above_that_mixture_meV_per_atom": 20}, "notes_on_the_results": {"notes": ["The TaIr in the mixture lies 11 meV per atom below a measured form, which is in space group Pmma (COD 1523600)."]}, "run_times": {"relaxation_and_ground_state": ["The learned potential PET-OMat, first guess at the structure, which DFT may not use (8 atoms): 9 s on 4 vCPUs (AMD EPYC).", "r²SCAN single point, 7 runs (8 atoms): from 11 s (400 k-points, light settings) to 35 s (400 k-points, spin-polarised, light settings) on 4 vCPUs (AMD EPYC), summing to 2.5 min.", "r²SCAN single point, 19 runs (spin-polarised): from 13 s to 1.8 min (both of those: 16 atoms, 200 k-points, light settings) on 16 vCPUs (AMD EPYC), summing to 8.2 min.", "r²SCAN relaxation, 7 runs (spin-polarised): from 18 s (8 atoms, 392 k-points, 5 steps) to 60 s (16 atoms, 400 k-points, 4 steps) on 16 vCPUs (AMD EPYC), summing to 3.4 min.", "r²SCAN single point with band energies (16 atoms, 400 k-points, bands at 212 k-points, spin-polarised): 79 s on 16 vCPUs (AMD EPYC).", "r²SCAN single point with density of states (16 atoms, 98 k-points, 784-point k-mesh for the density of states, spin-polarised): 33 s on 16 vCPUs (AMD EPYC).", "r²SCAN+SOC single point with density of states (16 atoms, 98 k-points, 784-point k-mesh for the density of states): 2.3 min on 16 vCPUs (AMD EPYC).", "Together these used 4.4 vCPU-hours."]}}